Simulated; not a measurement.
{"formula": "InBO3", "space_group": "R-3c", "property": "surface energy and band edges", "of": {"face": "(1 0 -1 4)", "termination": "O, with InBO at 0.81 Å beneath it as cut"}, "method": {"name": "r²SCAN on a slab, with HSE06 for the band edges that are marked so", "program": "dft", "known_error": "In our tests on ten faces, ionisation energies were on average 0.4 eV off in HSE06 and 0.8 in r²SCAN, and up to 1.1 and 1.7 too low (MgO), and seven faces' affinities 0.3 and 0.4 eV off on average, and up to 0.9 and 1.2; the surface energy is untested."}, "notes": ["The band edges are the crystal's own, and leave out the face's states in the gap.", "The cut breaks 10.9 In–O (2.17 Å) bonds per nm², for the two new faces together.", "The slab is bare and stoichiometric. A learned potential (PET-OMat) chose its cut and starting positions, from which r²SCAN relaxed it, with its middle held. A reconstruction may have been missed.", "The remaining notes are on the crystal's structure and ground state.", "The gap in r²SCAN is typically 20 to 30% too narrow, by our tests."], "structure": {"cell": {"a": 4.841, "c": 15.511}, "sites": [["In", "6b", 0, 0, 0], ["B", "6a", 0, 0, 0.25], ["O", "18e", 0.2844, 0, 0.25]], "relaxed_in": "r²SCAN", "starting_structure": "a measured one from the Crystallography Open Database", "slab": {"atoms": 60, "thickness_A": 17.1, "surface_cell": {"a": 4.84, "b": 7.61, "gamma": 90.0}}}, "values": {"surface_energy_J_per_m2": 0.92, "ionisation_energy_eV": 7.66, "electron_affinity_eV": 4.08, "ionisation_energy_hse06_eV": 8.46, "electron_affinity_hse06_eV": 3.76, "gap_at_face_eV": 2.86, "filled_surface_states_above_valence_top_eV": 0.56, "empty_surface_states_below_conduction_bottom_eV": 0.16, "tensile_surface_stress_averaged_over_directions_N_per_m": 2.1, "outer_atoms_move_out_from_slab_middle_A": {"O": -0.01}}, "ground_state": {"method": "r²SCAN", "program": "dft", "energy_above_hull_meV_per_atom": 0, "magnetic_order": "none"}, "run_times": {"this_property": ["The learned potential PET-OMat, first guess at the structure, which DFT may not use (10 atoms): 8 s on 4 vCPUs (Intel Xeon).", "The learned potential PET-OMat, screening and relaxations of candidate slabs, 3 runs (at most 128 atoms): from 95 s (1 face) to 7.2 min (13 faces) on 16 vCPUs (Intel Xeon), summing to 11 min.", "r²SCAN relaxation in a fixed cell (40 atoms, 12 k-points, cell with vacuum, 5 steps): 4 s on one H100 GPU.", "r²SCAN relaxation in a fixed cell, 5 runs (cell with vacuum): from 14 s (30 atoms, 12 k-points, 6 steps) to 1.8 min (180 atoms, 4 k-points, 5 steps) on 16 vCPUs (AMD EPYC), summing to 3.9 min.", "r²SCAN single point (40 atoms, 15 k-points, cell with vacuum): 3 s on one H100 GPU.", "r²SCAN single point, 5 runs: from 9 s (10 atoms, 135 k-points) to 52 s (20 atoms, 78 k-points) on 4 vCPUs, summing to 1.8 min.", "r²SCAN single point, 6 runs (cell with vacuum): from 9 s (30 atoms, 20 k-points) to 79 s (180 atoms, 6 k-points) on 16 vCPUs (AMD EPYC), summing to 3.4 min.", "r²SCAN single point with band energies, 3 runs (cell with vacuum): from 27 s (60 atoms, 15 k-points, bands at 22 k-points) to 2.8 min (180 atoms, 6 k-points, bands at 14 k-points) on 16 vCPUs (AMD EPYC), summing to 3.8 min.", "r²SCAN single point with band energies, 2 runs (10 atoms, bands at 1 k-point): 4 s (4×4×4 k-mesh) and 8 s (108 k-points) on 4 vCPUs (AMD EPYC).", "HSE06 single point (10 atoms, 4×4×4 k-mesh): 6 s on 16 vCPUs (Intel Xeon).", "HSE06 single point, 2 runs (cell with vacuum): 2.9 min (30 atoms, 9 k-points) and 3.7 min (40 atoms, 6 k-points) on 16 vCPUs (AMD EPYC).", "HSE06 single point (120 atoms, 4 k-points, cell with vacuum): 3.4 h on 32 vCPUs (AMD EPYC).", "Together these used 117 vCPU-hours and 6 s of an H100.", "These runs were for 3 cuts of its faces together."]}}